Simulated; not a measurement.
{"formula": "Ni2PtUO8", "space_group": "Cmmm", "property": "relaxed structure and formation energy", "method": {"name": "r²SCAN+U (U = 2.4 eV on Ni and 1 eV on uranium)", "program": "dft", "known_error": "On oxides and halides of Ce and uranium in our tests, it missed measured formation enthalpies by 0.04 eV per atom on average."}, "notes": ["A learned potential took the relaxation's first steps, and DFT finished it. No distortion of lower symmetry was looked for, except any that an order of spins or orbitals brings, so the crystal may be unstable against one.", "The values with spin–orbit coupling rest on a further run, with no atom moved and the spins started along c. All the others leave it out.", "The hull is built from a list of measured and predicted phases of these elements, in the same method. Most of those were relaxed by a learned potential and then loosely by DFT, which in a few left the potential's cell as it was.", "The energies of the metals with a U, and of O₂, F₂ and Cl₂, each have a shift that is fitted to measured formation enthalpies.", "The states at the Fermi level are averaged over about 0.1 eV.", "A label such as O1 counts that element's sites, in the structure's order.", "Our list of phases has no other structure of this formula, so none was compared.", "Uranium has no stable isotope, so this crystal is radioactive.", "The formation energy isn't corrected for spin–orbit coupling.", "r²SCAN+U can choose the wrong magnetic order, or give one to a crystal that really has none."], "caution": "Some of these results are doubtful; see the notes after them.", "structure": {"cell": {"a": 6.423, "b": 6.676, "c": 6.315}, "sites": [["Ni", "4k", 0, 0, 0.2385], ["Pt", "2b", 0.5, 0, 0], ["U", "2c", 0.5, 0, 0.5], ["O", "4g", 0.2011, 0, 0], ["O", "4h", 0.1914, 0, 0.5], ["O", "8n", 0, 0.302, 0.2376]], "relaxed_in": "r²SCAN+U (U = 2.4 eV on Ni and 1 eV on uranium)", "before_relaxation": {"source": "a calculated one from the Alexandria database", "space_group": "Cmmm", "cell": {"a": 6.512, "b": 6.806, "c": 6.352}, "sites": [["Ni", "4k", 0, 0, 0.2409], ["Pt", "2b", 0.5, 0, 0], ["U", "2c", 0.5, 0, 0.5], ["O", "4g", 0.2016, 0, 0], ["O", "4h", 0.1935, 0, 0.5], ["O", "8n", 0, 0.3037, 0.2393]]}}, "values": {"formation_energy_eV_per_atom": -1.603, "energy_above_hull_meV_per_atom": 52, "band_gap_eV": 0.0, "states_at_fermi_level_per_eV_per_atom": 0.15, "unenhanced_sommerfeld_coefficient_mJ_per_K2_per_mol_of_atoms": 0.35, "density_g_per_cm3": 8.32, "volume_Å3_per_atom": 11.28, "magnetic_order": "ferromagnetic", "kind_of_order_is_decided_in_this_method": true, "net_moment_μB_per_formula_unit": 4.0, "band_gap_with_spin_orbit_eV": 0.0, "states_at_fermi_level_with_spin_orbit_per_eV_per_atom": 0.17, "dimensions_of_bonding": 3, "is_polar": false, "nearest_neighbours_Å": {"Pt–O": 1.92, "Ni–O": 1.98, "U–O": 1.98}, "neighbours": {"Ni": "6 O (2 at 1.98, 2 at 2.02 and 2 at 2.06 Å) [NiO₆ octahedron, angles 73 to 103°]", "Pt": "6 O (2 at 1.92 and 4 at 2.00 Å) [PtO₆ octahedron, angles 83 to 97°]", "U": "6 O (2 at 1.98 and 4 at 2.12 Å) [UO₆ octahedron, angles 77 to 103°]", "O1": "1 Pt at 1.92 Å and 2 Ni at 1.98 Å", "O2": "1 U at 1.98 Å and 2 Ni at 2.06 Å", "O3": "1 Pt at 2.00 Å, 1 Ni at 2.02 Å and 1 U at 2.12 Å"}, "shortest_distances_of_other_pairs_Å": {"Ni–Ni": 3.01, "Pt–U": 3.16, "Ni–Pt": 3.55, "Ni–U": 3.61}, "lowest_mixture_of_other_formulas": [{"formula": "NiU3O10", "space_group": "P-1", "share_of_atoms": 0.389, "formation_energy_eV_per_atom": -2.898, "structure_is_from": "OQMD"}, {"formula": "Ni7O8", "space_group": "Fm-3m", "share_of_atoms": 0.298, "formation_energy_eV_per_atom": -1.166, "structure_is_from": "our own calculations"}, {"formula": "PtO2", "space_group": "Pnnm", "share_of_atoms": 0.25, "formation_energy_eV_per_atom": -0.724, "structure_is_from": "the Materials Project"}, {"formula": "O2", "share_of_atoms": 0.064}], "energy_above_that_mixture_meV_per_atom": 52}, "notes_on_the_results": {"notes": ["Through its 6 O, Ni shares edges with 2 Ni, and corners with 4 Pt and 4 U. Through its 6 O, Pt shares edges with 2 U, and corners with 8 Ni. Through its 6 O, U shares edges with 2 Pt, and corners with 8 Ni.", "The formation energy is relative to Ni's fitted energy, fcc Pt, uranium's fitted energy and O₂'s fitted energy.", "Occupations of the d and f shells' natural orbitals, out of 1 for each spin, with U = 2.4 eV on Ni and 1 eV on uranium: Ni, majority 1.00, 0.99 × 2, 0.96, 0.94 and minority 0.99, 0.98, 0.97, 0.18, 0.17; U, majority 0.39, 0.28, 0.26, 0.15 × 2, 0.11, 0.01 and minority 0.36, 0.25, 0.24, 0.14 × 2, 0.09, 0.01.", "The electrons with a U may settle in several states, and this is the lowest that a search found in this cell.", "The crystal comes out as a metal with its U, which suits insulators: a U favours moments, and an order of charges or orbitals that would open a gap can be missed."]}, "run_times": {"relaxation_and_ground_state": ["The learned potential PET-OMat, first guess at the structure, which DFT may not use (12 atoms): 10 s on 4 vCPUs (AMD EPYC).", "r²SCAN+U single point, 12 runs (12 atoms): from 19 s (32 k-points, spin-polarised, light settings) to 81 s (192 k-points, spin-polarised, light settings) on 4 vCPUs (Intel Xeon), summing to 10 min.", "r²SCAN+U single point, 17 runs (spin-polarised): from 31 s (24 atoms, 96 k-points, light settings) to 5.0 min (48 atoms, 192 k-points) on 16 vCPUs (Intel Xeon), summing to 22 min.", "r²SCAN+U search for the lowest filling of the orbitals, 2 runs (12 atoms, 32 k-points, spin-polarised, light settings): 19 s to 2.6 min each on 4 vCPUs (Intel Xeon).", "r²SCAN+U relaxation, 5 runs: from 65 s (12 atoms, 256 k-points, 9 steps) to 16 min (48 atoms, 192 k-points, spin-polarised, 5 steps) on 16 vCPUs (Intel Xeon), summing to 24 min.", "r²SCAN+U single point with band energies, 3 runs (12 atoms, 768 k-points, spin-polarised): from 60 s (bands at 44 k-points) to 83 s (bands at 9 k-points) on 16 vCPUs (Intel Xeon), summing to 3.4 min.", "r²SCAN+U single point with density of states (12 atoms, 245 k-points, 1,960-point k-mesh for the density of states, spin-polarised): 44 s on 16 vCPUs (Intel Xeon).", "r²SCAN+U+SOC single point with density of states (12 atoms, 245 k-points, 1,960-point k-mesh for the density of states): 4.3 min on 16 vCPUs (Intel Xeon).", "Together these used 15 vCPU-hours."]}}